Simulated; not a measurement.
{"formula": "Hf2Pd9Sb", "space_group": "P4/mmm", "property": "orbital make-up of the electronic states", "method": {"name": "r²SCAN, with Löwdin's projections of the states", "program": "our DFT code", "known_error": "In our tests on 61 crystals, our DFT code and VASP agreed within 0.05 eV on a centre and 1 point on a share nine times in ten, but another choice of orbitals often changes a share by 10 to 60% of itself, and typically moves a centre by 0.1 eV, or by 0.3 for an early metal's d and 0.7 for a metal's p."}, "notes": ["Our DFT code projects the states on free atoms' orbitals, made orthogonal by Löwdin's method, and our own script averages over energy, so counts and shares are approximate.", "A shell's centre is the mean energy of the middle 80% of its filled states, over all its element's atoms, and its marks are the means around their 10% and 90% points. Its count includes its share of the bonds, so a formally empty shell has one too.", "Energies are from the Fermi level, and states are counted down to −12 eV, or −17 for Hf 5d, Sb 5s and Sb 5p. A shell may have gaps between its marks, so its centre is a mean and needn't be a level. Weight in a distant band can pull a mark far out, and the centre too.", "Densities of states are of both spins, and are converged to about 5%, except beside narrow peaks and in dips. Those at the Fermi level are averaged over about 0.1 eV, so beside a steep edge they take in its tail.", "The rest of the states lies in shells that aren't named, such as most elements' outer s, or in no orbital, as between the atoms. Most metals' empty p shells aren't projected on, so their neighbours' counts and shares take in part of that weight.", "These states are calculated without spin–orbit coupling, which would split Hf 5d and Sb 5p."], "structure": {"cell": {"a": 3.99, "c": 12.019}, "sites": [["Hf", "2g", 0, 0, 0.3345], ["Pd", "1c", 0.5, 0.5, 0], ["Pd", "2e", 0, 0.5, 0.5], ["Pd", "2h", 0.5, 0.5, 0.3355], ["Pd", "4i", 0, 0.5, 0.1725], ["Sb", "1a", 0, 0, 0]], "relaxed_in": "r²SCAN", "starting_structure": "a calculated one from the Alexandria database"}, "values": {"filled_shells": {"Hf 5d": {"electrons_per_atom": 2.7, "centre_eV": -3.61, "lower_mark_eV": -5.6, "upper_mark_eV": -1.1}, "Pd 4d": {"electrons_per_atom": 9.3, "centre_eV": -3.46, "lower_mark_eV": -5.3, "upper_mark_eV": -1.6}, "Sb 5s": {"electrons_per_atom": 1.6, "centre_eV": -10.06, "lower_mark_eV": -11.7, "upper_mark_eV": -2.3}, "Sb 5p": {"electrons_per_atom": 3.2, "centre_eV": -4.65, "lower_mark_eV": -6.7, "upper_mark_eV": -0.6}}, "states_at_the_fermi_level_per_eV_per_atom": 0.28, "mean_states_per_eV_per_atom_in_ranges_from_the_fermi_level": {"−1.5 to 0 eV": 0.55, "−0.3 to 0 eV": 0.19, "0 to 0.3 eV": 0.44, "0 to 1.5 eV": 0.48}, "shares_at_the_fermi_level_percent": {"Pd 4d": 43, "Sb 5p": 30, "Hf 5d": 12, "Sb 5s": 1, "the rest": 13}, "states_at_the_fermi_level_per_eV_per_atom_of_its_element": {"Hf 5d": 0.21, "Pd 4d": 0.16, "Sb 5s": 0.021, "Sb 5p": 1.0}}, "ground_state": {"method": "r²SCAN", "program": "our DFT code", "energy_above_hull_meV_per_atom": 18, "magnetic_order": "none"}, "notes_on_the_results": {"notes": ["Within 1.5 eV of the Fermi level the density of states, per eV and atom and averaged over about 0.1 eV, is highest (1.22) at +1.25 eV. Within 1.5 eV of the Fermi level it is lowest (0.17) at −0.25 eV."]}, "run_times": {"this_property": ["Our DFT code, r²SCAN single point with density of states (12 atoms, 243 k-points, 1,734-point k-mesh for the density of states): 16 s on 16 vCPUs (AMD EPYC)."]}}